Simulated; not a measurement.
{"material": "amorphous Al₀.₉Mg₀.₁O₁.₄₅ on GaN", "family": "amorphous insulators on GaN and silicon carbide", "design": {"channel": "GaN", "host": "Al", "guest": "Mg", "share": 0.1, "nitrogen": 0}, "what": "one periodic stack of amorphous Al₀.₉Mg₀.₁O₁.₄₅ and GaN(0001), with two interfaces", "formula": "Al48Ga120Mg5H18N120O86", "method": "Quenched from the melt with the learned potential PET-MAD, and partly relaxed in r²SCAN with the channel's inner planes held. The barriers use this stack's line-up, HSE06 edges for the channel, and dielectric-dependent PBE0 edges for the vibrating glass. The channel is two mirrored halves, whose backs are capped with hydrogen and face each other across a gap.", "check_against_measurements": {"summary": "Barriers for holes were compared with 18 photoemission values from three groups, mostly of simple oxides on GaN. A change of insulator within one group's values was 0.63 eV off, against 1.03 eV for predicting no change, but among the metal oxides alone it was hardly better than predicting no change. Barriers for electrons failed the same check (1.6 eV off, no better than no change), and oxynitrides, the interface's own dipole and the other properties are unchecked.", "properties": {"barrier for holes": {"bar": "missed, with an error in a change of 0.63 eV, where 0.5 was allowed and predicting no change gives 1.03", "least_change_taken_as_resolved": "0.65 eV"}}, "failed": {"barrier for electrons": "an error in a change of 1.63 eV, against a bar of 0.50 and 1.60 for predicting no change"}}, "known_limit": "Against 12 measured cases on GaN and SiC, ten of this method's conduction edges were within about 0.8 eV, as often high as low. MgO's was about 3 eV too low, and that of an oxide of Al and Ti 1.5 eV too high. So a change in the barrier for electrons between insulators was no better than predicting none.", "caveats": ["By our own rule, a cell is partly crystallised if its cations' strongest Bragg peak is over half a perfect crystal's. Glassy ones have 0.15 to 0.4 of it, and some lie between.", "The hybrid's gaps of these glasses can miss those of real films by about 2 eV either way. Silica's is 9.9 eV against a measured 8.9 (Afanas'ev and Stesmans, 2000), and MgO's barriers on GaN are 2.3 eV for holes and 0.1 for electrons, against a measured 1.2 and 2.8 (Supardan and colleagues, 2019)."], "against_photoemission": "This very pair wasn't compared. In the check's Al₂O₃ on GaN, the insulator's conduction edge over the channel's valence edge is 0.13 eV above the median of 3 series of measurements (whose values span 0.8 eV), and the barrier for holes is within 0.1 eV of the median of 2 series of measurements (whose values span 0.8 eV). This design may miss by another amount.", "quench_ps": 13.8, "partly_crystallised": false, "strongest_bragg_peak_of_the_cations": 0.214, "barriers_ev": {"electrons": 2.234, "holes": 1.697}, "r2scan_gap_at_one_k_point_ev": 2.275, "largest_force_left_ev_angstrom": 0.055, "structure_from_learned_potential": {"lattice_angstrom": [[9.567, 5.524, 0.0], [-9.567, 5.524, 0.0], [0.0, 0.0, 45.656]], "sites_fractional": [["Ga", 0.0071, 0.5063, 0.6161], ["Ga", 0.1761, 0.8396, 0.6126], ["Ga", 0.0051, 0.0077, 0.613], ["Ga", 0.1735, 0.3354, 0.6167], ["Ga", 0.3356, 0.6694, 0.6131], ["Ga", 0.3397, 0.1688, 0.6134], ["Ga", 0.5047, 0.5107, 0.6161], ["Ga", 0.6758, 0.8375, 0.6136], ["Ga", 0.5061, 0.0056, 0.6147], ["Ga", 0.6761, 0.3409, 0.6146], ["Ga", 0.8435, 0.6752, 0.6132], ["Ga", 0.8365, 0.1682, 0.6125], ["N", 0.1706, 0.6705, 0.5994], ["N", 0.3421, 0.0046, 0.5992], ["N", 0.1737, 0.1718, 0.6001], ["N", 0.336, 0.5016, 0.6008], ["N", 0.5067, 0.8381, 0.6015], ["N", 0.5063, 0.3415, 0.6027], ["N", 0.6731, 0.6695, 0.5999], ["N", 0.8391, 0.0041, 0.5987], ["N", 0.6702, 0.1709, 0.5998], ["N", 0.8414, 0.5067, 0.6004], ["N", 0.0096, 0.8426, 0.6003], ["N", 0.0065, 0.3375, 0.6023], ["Ga", 0.1665, 0.6665, 0.5573], ["Ga", 0.3347, 0.0006, 0.557], ["Ga", 0.1675, 0.1677, 0.5576], ["Ga", 0.3335, 0.4995, 0.558], ["Ga", 0.501, 0.8344, 0.558], ["Ga", 0.5013, 0.3351, 0.5585], ["Ga", 0.6671, 0.6665, 0.5575], ["Ga", 0.8339, 0.0003, 0.5568], ["Ga", 0.6666, 0.167, 0.5574], ["Ga", 0.8347, 0.5007, 0.5578], ["Ga", 0.0012, 0.8346, 0.5573], ["Ga", 0.0017, 0.3346, 0.5584], ["N", 0.0, 0.5, 0.5436], ["N", 0.1667, 0.8333, 0.5436], ["N", 0.0, 0.0, 0.5436], ["N", 0.1667, 0.3333, 0.5436], ["N", 0.3333, 0.6667, 0.5436], ["N", 0.3333, 0.1667, 0.5436], ["N", 0.5, 0.5, 0.5436], ["N", 0.6667, 0.8333, 0.5436], ["N", 0.5, 0.0, 0.5436], ["N", 0.6667, 0.3333, 0.5436], ["N", 0.8333, 0.6667, 0.5436], ["N", 0.8333, 0.1667, 0.5436], ["Ga", 0.0, 0.5, 0.5008], ["Ga", 0.1667, 0.8333, 0.5008], ["Ga", 0.0, 0.0, 0.5008], ["Ga", 0.1667, 0.3333, 0.5008], ["Ga", 0.3333, 0.6667, 0.5008], ["Ga", 0.3333, 0.1667, 0.5008], ["Ga", 0.5, 0.5, 0.5008], ["Ga", 0.6667, 0.8333, 0.5008], ["Ga", 0.5, 0.0, 0.5008], ["Ga", 0.6667, 0.3333, 0.5008], ["Ga", 0.8333, 0.6667, 0.5008], ["Ga", 0.8333, 0.1667, 0.5008], ["N", 0.1667, 0.6667, 0.4868], ["N", 0.3333, 1.0, 0.4868], ["N", 0.1667, 0.1667, 0.4868], ["N", 0.3333, 0.5, 0.4868], ["N", 0.5, 0.8333, 0.4868], ["N", 0.5, 0.3333, 0.4868], ["N", 0.6667, 0.6667, 0.4868], ["N", 0.8333, 1.0, 0.4868], ["N", 0.6667, 0.1667, 0.4868], ["N", 0.8333, 0.5, 0.4868], ["N", 0.0, 0.8333, 0.4868], ["N", 1.0, 0.3333, 0.4868], ["Ga", 0.1667, 0.6667, 0.4439], ["Ga", 0.3333, 1.0, 0.4439], ["Ga", 0.1667, 0.1667, 0.4439], ["Ga", 0.3333, 0.5, 0.4439], ["Ga", 0.5, 0.8333, 0.4439], ["Ga", 0.5, 0.3333, 0.4439], ["Ga", 0.6667, 0.6667, 0.4439], ["Ga", 0.8333, 1.0, 0.4439], ["Ga", 0.6667, 0.1667, 0.4439], ["Ga", 0.8333, 0.5, 0.4439], ["Ga", 0.0, 0.8333, 0.4439], ["Ga", 1.0, 0.3333, 0.4439], ["N", 0.0, 0.5, 0.4299], ["N", 0.1667, 0.8333, 0.4299], ["N", 0.0, 0.0, 0.4299], ["N", 0.1667, 0.3333, 0.4299], ["N", 0.3333, 0.6667, 0.4299], ["N", 0.3333, 0.1667, 0.4299], ["N", 0.5, 0.5, 0.4299], ["N", 0.6667, 0.8333, 0.4299], ["N", 0.5, 0.0, 0.4299], ["N", 0.6667, 0.3333, 0.4299], ["N", 0.8333, 0.6667, 0.4299], ["N", 0.8333, 0.1667, 0.4299], ["Ga", 0.0, 0.5, 0.387], ["Ga", 0.1667, 0.8333, 0.387], ["Ga", 0.0, 0.0, 0.387], ["Ga", 0.1667, 0.3333, 0.387], ["Ga", 0.3333, 0.6667, 0.387], ["Ga", 0.3333, 0.1667, 0.387], ["Ga", 0.5, 0.5, 0.387], ["Ga", 0.6667, 0.8333, 0.387], ["Ga", 0.5, 0.0, 0.387], ["Ga", 0.6667, 0.3333, 0.387], ["Ga", 0.8333, 0.6667, 0.387], ["Ga", 0.8333, 0.1667, 0.387], ["N", 0.1667, 0.6667, 0.373], ["N", 0.3333, 1.0, 0.373], ["N", 0.1667, 0.1667, 0.373], ["N", 0.3333, 0.5, 0.373], ["N", 0.5, 0.8333, 0.373], ["N", 0.5, 0.3333, 0.373], ["N", 0.6667, 0.6667, 0.373], ["N", 0.8333, 1.0, 0.373], ["N", 0.6667, 0.1667, 0.373], ["N", 0.8333, 0.5, 0.373], ["N", 0.0, 0.8333, 0.373], ["N", 1.0, 0.3333, 0.373], ["H", 0.3333, 1.0, 0.3506], ["H", 0.1667, 0.1667, 0.3506], ["H", 0.3333, 0.5, 0.3506], ["H", 0.5, 0.8333, 0.3506], ["H", 0.6667, 0.6667, 0.3506], ["H", 0.6667, 0.1667, 0.3506], ["H", 0.8333, 0.5, 0.3506], ["H", 0.0, 0.8333, 0.3506], ["H", 1.0, 0.3333, 0.3506], ["Ga", 0.9935, 0.4987, 0.0009], ["Ga", 0.1659, 0.8298, 0.0003], ["Ga", 0.9974, 0.0007, 0.0006], ["Ga", 0.166, 0.3297, 0.0003], ["Ga", 0.3241, 0.664, 0.0007], ["Ga", 0.3246, 0.1606, 0.9985], ["Ga", 0.4953, 0.4992, 0.0011], ["Ga", 0.6658, 0.8292, 0.0006], ["Ga", 0.498, 0.0019, 1.0], ["Ga", 0.6636, 0.3297, 0.0001], ["Ga", 0.8275, 0.6591, 0.9995], ["Ga", 0.824, 0.1561, 0.0019], ["N", 0.1601, 0.6631, 0.0154], ["N", 0.3287, 0.9983, 0.0144], ["N", 0.1637, 0.1641, 0.0148], ["N", 0.329, 0.4994, 0.0147], ["N", 0.4967, 0.831, 0.0122], ["N", 0.4932, 0.3288, 0.0121], ["N", 0.664, 0.6622, 0.0148], ["N", 0.8307, 0.9932, 0.016], ["N", 0.6625, 0.1653, 0.0155], ["N", 0.8278, 0.4964, 0.0152], ["N", 0.9961, 0.8299, 0.0117], ["N", 0.9958, 0.3293, 0.012], ["Ga", 0.166, 0.6665, 0.0575], ["Ga", 0.3329, 0.0002, 0.0568], ["Ga", 0.1668, 0.1663, 0.0571], ["Ga", 0.3329, 0.5001, 0.0572], ["Ga", 0.4999, 0.8334, 0.0563], ["Ga", 0.499, 0.3322, 0.0561], ["Ga", 0.6668, 0.6663, 0.0571], ["Ga", 0.8333, 0.9989, 0.0577], ["Ga", 0.6659, 0.1666, 0.0574], ["Ga", 0.8325, 0.4996, 0.0573], ["Ga", 0.9995, 0.8327, 0.0561], ["Ga", 0.9997, 0.333, 0.0563], ["N", 0.0, 0.5, 0.0709], ["N", 0.1667, 0.8333, 0.0709], ["N", 0.0, 0.0, 0.0709], ["N", 0.1667, 0.3333, 0.0709], ["N", 0.3333, 0.6667, 0.0709], ["N", 0.3333, 0.1667, 0.0709], ["N", 0.5, 0.5, 0.0709], ["N", 0.6667, 0.8333, 0.0709], ["N", 0.5, 0.0, 0.0709], ["N", 0.6667, 0.3333, 0.0709], ["N", 0.8333, 0.6667, 0.0709], ["N", 0.8333, 0.1667, 0.0709], ["Ga", 0.0, 0.5, 0.1138], ["Ga", 0.1667, 0.8333, 0.1138], ["Ga", 0.0, 0.0, 0.1138], ["Ga", 0.1667, 0.3333, 0.1138], ["Ga", 0.3333, 0.6667, 0.1138], ["Ga", 0.3333, 0.1667, 0.1138], ["Ga", 0.5, 0.5, 0.1138], ["Ga", 0.6667, 0.8333, 0.1138], ["Ga", 0.5, 0.0, 0.1138], ["Ga", 0.6667, 0.3333, 0.1138], ["Ga", 0.8333, 0.6667, 0.1138], ["Ga", 0.8333, 0.1667, 0.1138], ["N", 0.1667, 0.6667, 0.1278], ["N", 0.3333, 1.0, 0.1278], ["N", 0.1667, 0.1667, 0.1278], ["N", 0.3333, 0.5, 0.1278], ["N", 0.5, 0.8333, 0.1278], ["N", 0.5, 0.3333, 0.1278], ["N", 0.6667, 0.6667, 0.1278], ["N", 0.8333, 1.0, 0.1278], ["N", 0.6667, 0.1667, 0.1278], ["N", 0.8333, 0.5, 0.1278], ["N", 0.0, 0.8333, 0.1278], ["N", 1.0, 0.3333, 0.1278], ["Ga", 0.1667, 0.6667, 0.1707], ["Ga", 0.3333, 1.0, 0.1707], ["Ga", 0.1667, 0.1667, 0.1707], ["Ga", 0.3333, 0.5, 0.1707], ["Ga", 0.5, 0.8333, 0.1707], ["Ga", 0.5, 0.3333, 0.1707], ["Ga", 0.6667, 0.6667, 0.1707], ["Ga", 0.8333, 1.0, 0.1707], ["Ga", 0.6667, 0.1667, 0.1707], ["Ga", 0.8333, 0.5, 0.1707], ["Ga", 0.0, 0.8333, 0.1707], ["Ga", 1.0, 0.3333, 0.1707], ["N", 0.0, 0.5, 0.1847], ["N", 0.1667, 0.8333, 0.1847], ["N", 0.0, 0.0, 0.1847], ["N", 0.1667, 0.3333, 0.1847], ["N", 0.3333, 0.6667, 0.1847], ["N", 0.3333, 0.1667, 0.1847], ["N", 0.5, 0.5, 0.1847], ["N", 0.6667, 0.8333, 0.1847], ["N", 0.5, 0.0, 0.1847], ["N", 0.6667, 0.3333, 0.1847], ["N", 0.8333, 0.6667, 0.1847], ["N", 0.8333, 0.1667, 0.1847], ["Ga", 0.0, 0.5, 0.2275], ["Ga", 0.1667, 0.8333, 0.2275], ["Ga", 0.0, 0.0, 0.2275], ["Ga", 0.1667, 0.3333, 0.2275], ["Ga", 0.3333, 0.6667, 0.2275], ["Ga", 0.3333, 0.1667, 0.2275], ["Ga", 0.5, 0.5, 0.2275], ["Ga", 0.6667, 0.8333, 0.2275], ["Ga", 0.5, 0.0, 0.2275], ["Ga", 0.6667, 0.3333, 0.2275], ["Ga", 0.8333, 0.6667, 0.2275], ["Ga", 0.8333, 0.1667, 0.2275], ["N", 0.1667, 0.6667, 0.2416], ["N", 0.3333, 1.0, 0.2416], ["N", 0.1667, 0.1667, 0.2416], ["N", 0.3333, 0.5, 0.2416], ["N", 0.5, 0.8333, 0.2416], ["N", 0.5, 0.3333, 0.2416], ["N", 0.6667, 0.6667, 0.2416], ["N", 0.8333, 1.0, 0.2416], ["N", 0.6667, 0.1667, 0.2416], ["N", 0.8333, 0.5, 0.2416], ["N", 0.0, 0.8333, 0.2416], ["N", 1.0, 0.3333, 0.2416], ["H", 0.3333, 1.0, 0.2639], ["H", 0.1667, 0.1667, 0.2639], ["H", 0.3333, 0.5, 0.2639], ["H", 0.5, 0.8333, 0.2639], ["H", 0.6667, 0.6667, 0.2639], ["H", 0.6667, 0.1667, 0.2639], ["H", 0.8333, 0.5, 0.2639], ["H", 0.0, 0.8333, 0.2639], ["H", 1.0, 0.3333, 0.2639], ["O", 0.2759, 0.1399, 0.7521], ["Al", 0.491, 0.5329, 0.891], ["O", 0.557, 0.5374, 0.7474], ["O", 0.3263, 0.6904, 0.8166], ["O", 0.0886, 0.7242, 0.9093], ["Al", 0.4908, 0.2728, 0.8733], ["Al", 0.6959, 0.5232, 0.7326], ["O", 0.3037, 0.5387, 0.7046], ["Al", 0.7449, 0.1511, 0.7927], ["O", 0.1237, 0.9727, 0.6921], ["O", 0.6569, 0.6105, 0.9068], ["Al", 0.3975, 0.5884, 0.8303], ["Al", 0.722, 0.2939, 0.7332], ["Al", 0.6343, 0.3691, 0.8141], ["O", 0.8458, 0.4694, 0.728], ["O", 0.2966, 0.4061, 0.8401], ["O", 0.0597, 0.4511, 0.8031], ["Al", 0.1969, 0.3647, 0.694], ["Al", 0.7808, 0.291, 0.8869], ["Al", 0.002, 0.6405, 0.7363], ["O", 0.4478, 0.948, 0.8464], ["Al", 0.9783, 0.8091, 0.6821], ["Al", 0.4313, 0.6413, 0.6774], ["O", 0.6311, 0.4056, 0.8521], ["O", 0.9826, 0.5395, 0.9614], ["O", 0.3144, 0.9417, 0.8007], ["O", 0.7583, 0.0797, 0.9659], ["O", 0.2524, 0.6886, 0.8698], ["O", 0.0258, 0.5382, 0.6557], ["O", 0.0227, 0.6882, 0.6976], ["O", 0.2791, 0.2612, 0.7028], ["Al", 0.4023, 0.2303, 0.7238], ["O", 0.8098, 0.0234, 0.7086], ["O", 0.1395, 0.8271, 0.7488], ["Mg", 0.2153, 0.2379, 0.8756], ["O", 0.3414, 0.187, 0.849], ["O", 0.4119, 0.732, 0.7583], ["Mg", 0.0203, 0.9096, 0.8383], ["Mg", 0.7991, 0.5947, 0.876], ["Al", 0.8969, 0.1912, 0.7271], ["Al", 0.8193, 0.4822, 0.9425], ["Al", 0.5497, 0.0211, 0.8781], ["Al", 0.6604, 0.6506, 0.9438], ["O", 0.0188, 0.9773, 0.7448], ["O", 0.2122, 0.3316, 0.9607], ["O", 0.4857, 0.038, 0.9612], ["O", 0.3665, 0.0642, 0.7095], ["Al", 0.1673, 0.896, 0.8926], ["O", 0.0252, 0.2883, 0.7021], ["O", 0.1175, 0.2492, 0.9107], ["Al", 0.181, 0.1413, 0.6714], ["Al", 0.2982, 0.6718, 0.7283], ["O", 0.8236, 0.9766, 0.9098], ["O", 0.0022, 0.8723, 0.7967], ["Al", 0.1389, 0.6537, 0.9416], ["O", 0.9581, 0.5633, 0.8547], ["O", 0.7273, 0.122, 0.8635], ["O", 0.3138, 0.126, 0.653], ["O", 0.4931, 0.5394, 0.961], ["Al", 0.3253, 0.5043, 0.9469], ["O", 0.0041, 0.037, 0.6543], ["O", 0.4138, 0.3518, 0.8939], ["O", 0.7192, 0.8446, 0.6526], ["Al", 0.1737, 0.6868, 0.6719], ["O", 0.4886, 0.6497, 0.8635], ["O", 0.2749, 0.4599, 0.7813], ["Al", 0.9366, 0.9565, 0.8886], ["Al", 0.0762, 0.5944, 0.8834], ["O", 0.7051, 0.8135, 0.9607], ["O", 0.5779, 0.737, 0.6998], ["O", 0.8581, 0.6945, 0.6536], ["O", 0.509, 0.0385, 0.6564], ["Al", 0.3274, 0.9932, 0.9446], ["O", 0.5781, 0.3186, 0.7354], ["O", 0.4773, 0.3698, 0.7994], ["Al", 0.1463, 0.1502, 0.9389], ["O", 0.7143, 0.3359, 0.6536], ["O", 0.3828, 0.5774, 0.9123], ["O", 0.11, 0.6933, 0.8045], ["O", 0.8019, 0.4704, 0.8013], ["O", 0.7873, 0.6153, 0.9589], ["O", 0.6142, 0.1949, 0.8068], ["O", 0.1661, 0.8726, 0.8541], ["Al", 0.5657, 0.798, 0.7793], ["O", 0.992, 0.043, 0.9607], ["O", 0.9648, 0.3279, 0.8713], ["Al", 0.2675, 0.8013, 0.8376], ["Al", 0.0138, 0.3261, 0.909], ["Al", 0.7245, 0.8486, 0.7203], ["Al", 0.2149, 0.5961, 0.7853], ["Al", 0.3204, 0.281, 0.8204], ["O", 0.692, 0.3324, 0.9605], ["O", 0.1372, 0.5941, 0.7488], ["O", 0.1592, 0.1953, 0.8006], ["O", 0.5175, 0.8841, 0.9007], ["O", 0.2025, 0.8255, 0.9604], ["O", 0.1993, 0.3118, 0.6562], ["O", 0.5319, 0.6497, 0.8018], ["Al", 0.1207, 0.1346, 0.7635], ["Al", 0.8406, 0.0055, 0.67], ["O", 0.1051, 0.0122, 0.906], ["O", 0.6061, 0.9672, 0.7938], ["O", 0.6931, 0.5414, 0.6945], ["O", 0.7978, 0.1239, 0.6521], ["O", 0.2041, 0.8443, 0.6532], ["Al", 0.1466, 0.8475, 0.7869], ["Al", 0.6827, 0.1752, 0.6678], ["O", 0.8972, 0.1871, 0.8124], ["O", 0.5202, 0.574, 0.6549], ["O", 0.9965, 0.0806, 0.8578], ["O", 0.0241, 0.22, 0.758], ["Al", 0.8184, 0.9846, 0.9465], ["Al", 0.8928, 0.832, 0.765], ["Al", 0.409, 0.719, 0.8882], ["O", 0.2748, 0.1159, 0.958], ["O", 0.858, 0.6729, 0.7498], ["Al", 0.3418, 0.9959, 0.6732], ["O", 0.7309, 0.8419, 0.7596], ["O", 0.2983, 0.777, 0.7001], ["O", 0.7847, 0.209, 0.7565], ["Al", 0.1856, 0.9803, 0.7287], ["O", 0.2716, 0.6206, 0.9612], ["O", 0.8164, 0.4618, 0.9039], ["Al", 0.4861, 0.015, 0.8108], ["Al", 0.4571, 0.4998, 0.7777], ["Al", 0.078, 0.3071, 0.7933], ["O", 0.837, 0.8154, 0.6983], ["Mg", 0.8457, 0.5062, 0.6785], ["Al", 0.9642, 0.5318, 0.8171], ["O", 0.8959, 0.8025, 0.8702], ["Al", 0.6925, 0.6799, 0.6744], ["Mg", 0.6659, 0.1585, 0.943], ["O", 0.8384, 0.249, 0.9201], ["O", 0.3185, 0.6637, 0.6531], ["Al", 0.8967, 0.1663, 0.8512], ["O", 0.5844, 0.1955, 0.8905], ["O", 0.7342, 0.2068, 0.7036], ["O", 0.1045, 0.5089, 0.9145], ["O", 0.3344, 0.9881, 0.9071]]}, "structure_after_r2scan": {"lattice_angstrom": [[9.567, 5.524, 0.0], [-9.567, 5.524, 0.0], [0.0, 0.0, 45.656]], "sites_fractional": [["Ga", 0.0051, 0.5051, 0.616], ["Ga", 0.1738, 0.8378, 0.6127], ["Ga", 0.0027, 0.0072, 0.6133], ["Ga", 0.1716, 0.3342, 0.6172], ["Ga", 0.3335, 0.6679, 0.6134], ["Ga", 0.3369, 0.1675, 0.6135], ["Ga", 0.5028, 0.5103, 0.6163], ["Ga", 0.6743, 0.8365, 0.6141], ["Ga", 0.5028, 0.0037, 0.6139], ["Ga", 0.6742, 0.3397, 0.6145], ["Ga", 0.841, 0.6737, 0.6135], ["Ga", 0.8342, 0.1674, 0.6127], ["N", 0.169, 0.6695, 0.5994], ["N", 0.339, 0.0034, 0.599], ["N", 0.1715, 0.1711, 0.6002], ["N", 0.334, 0.5003, 0.6009], ["N", 0.5048, 0.8364, 0.6015], ["N", 0.5042, 0.3405, 0.6027], ["N", 0.6715, 0.669, 0.6], ["N", 0.8371, 0.0034, 0.5988], ["N", 0.6683, 0.1698, 0.5996], ["N", 0.8396, 0.506, 0.6004], ["N", 0.0076, 0.8418, 0.6006], ["N", 0.0048, 0.3362, 0.6024], ["Ga", 0.1665, 0.6665, 0.5574], ["Ga", 0.3342, 0.0004, 0.557], ["Ga", 0.1672, 0.1678, 0.5578], ["Ga", 0.3331, 0.4992, 0.5582], ["Ga", 0.5009, 0.834, 0.5581], ["Ga", 0.5009, 0.3351, 0.5587], ["Ga", 0.667, 0.6665, 0.5577], ["Ga", 0.8337, 0.0002, 0.5569], ["Ga", 0.6666, 0.1669, 0.5573], ["Ga", 0.8346, 0.5008, 0.5579], ["Ga", 0.001, 0.8346, 0.5576], ["Ga", 0.0016, 0.3344, 0.5586], ["N", 0.0, 0.5, 0.5436], ["N", 0.1667, 0.8333, 0.5436], ["N", 0.0, 0.0, 0.5436], ["N", 0.1667, 0.3333, 0.5436], ["N", 0.3333, 0.6667, 0.5436], ["N", 0.3333, 0.1667, 0.5436], ["N", 0.5, 0.5, 0.5436], ["N", 0.6667, 0.8333, 0.5436], ["N", 0.5, 0.0, 0.5436], ["N", 0.6667, 0.3333, 0.5436], ["N", 0.8333, 0.6667, 0.5436], ["N", 0.8333, 0.1667, 0.5436], ["Ga", 0.0, 0.5, 0.5008], ["Ga", 0.1667, 0.8333, 0.5008], ["Ga", 0.0, 0.0, 0.5008], ["Ga", 0.1667, 0.3333, 0.5008], ["Ga", 0.3333, 0.6667, 0.5008], ["Ga", 0.3333, 0.1667, 0.5008], ["Ga", 0.5, 0.5, 0.5008], ["Ga", 0.6667, 0.8333, 0.5008], ["Ga", 0.5, 0.0, 0.5008], ["Ga", 0.6667, 0.3333, 0.5008], ["Ga", 0.8333, 0.6667, 0.5008], ["Ga", 0.8333, 0.1667, 0.5008], ["N", 0.1667, 0.6667, 0.4868], ["N", 0.3333, 1.0, 0.4868], ["N", 0.1667, 0.1667, 0.4868], ["N", 0.3333, 0.5, 0.4868], ["N", 0.5, 0.8333, 0.4868], ["N", 0.5, 0.3333, 0.4868], ["N", 0.6667, 0.6667, 0.4868], ["N", 0.8333, 1.0, 0.4868], ["N", 0.6667, 0.1667, 0.4868], ["N", 0.8333, 0.5, 0.4868], ["N", 0.0, 0.8333, 0.4868], ["N", 1.0, 0.3333, 0.4868], ["Ga", 0.1667, 0.6667, 0.4439], ["Ga", 0.3333, 1.0, 0.4439], ["Ga", 0.1667, 0.1667, 0.4439], ["Ga", 0.3333, 0.5, 0.4439], ["Ga", 0.5, 0.8333, 0.4439], ["Ga", 0.5, 0.3333, 0.4439], ["Ga", 0.6667, 0.6667, 0.4439], ["Ga", 0.8333, 1.0, 0.4439], ["Ga", 0.6667, 0.1667, 0.4439], ["Ga", 0.8333, 0.5, 0.4439], ["Ga", 0.0, 0.8333, 0.4439], ["Ga", 1.0, 0.3333, 0.4439], ["N", 0.0, 0.5, 0.4299], ["N", 0.1667, 0.8333, 0.4299], ["N", 0.0, 0.0, 0.4299], ["N", 0.1667, 0.3333, 0.4299], ["N", 0.3333, 0.6667, 0.4299], ["N", 0.3333, 0.1667, 0.4299], ["N", 0.5, 0.5, 0.4299], ["N", 0.6667, 0.8333, 0.4299], ["N", 0.5, 0.0, 0.4299], ["N", 0.6667, 0.3333, 0.4299], ["N", 0.8333, 0.6667, 0.4299], ["N", 0.8333, 0.1667, 0.4299], ["Ga", 0.0, 0.5, 0.387], ["Ga", 0.1667, 0.8333, 0.387], ["Ga", 0.0, 0.0, 0.387], ["Ga", 0.1667, 0.3333, 0.387], ["Ga", 0.3333, 0.6667, 0.387], ["Ga", 0.3333, 0.1667, 0.387], ["Ga", 0.5, 0.5, 0.387], ["Ga", 0.6667, 0.8333, 0.387], ["Ga", 0.5, 0.0, 0.387], ["Ga", 0.6667, 0.3333, 0.387], ["Ga", 0.8333, 0.6667, 0.387], ["Ga", 0.8333, 0.1667, 0.387], ["N", 0.1667, 0.6667, 0.373], ["N", 0.3333, 1.0, 0.373], ["N", 0.1667, 0.1667, 0.373], ["N", 0.3333, 0.5, 0.373], ["N", 0.5, 0.8333, 0.373], ["N", 0.5, 0.3333, 0.373], ["N", 0.6667, 0.6667, 0.373], ["N", 0.8333, 1.0, 0.373], ["N", 0.6667, 0.1667, 0.373], ["N", 0.8333, 0.5, 0.373], ["N", 0.0, 0.8333, 0.373], ["N", 1.0, 0.3333, 0.373], ["H", 0.3333, 1.0, 0.3506], ["H", 0.1667, 0.1667, 0.3506], ["H", 0.3333, 0.5, 0.3506], ["H", 0.5, 0.8333, 0.3506], ["H", 0.6667, 0.6667, 0.3506], ["H", 0.6667, 0.1667, 0.3506], ["H", 0.8333, 0.5, 0.3506], ["H", 0.0, 0.8333, 0.3506], ["H", 1.0, 0.3333, 0.3506], ["Ga", 0.9934, 0.4981, 0.0008], ["Ga", 0.1659, 0.8289, 0.0001], ["Ga", 0.9972, 0.0005, 0.0005], ["Ga", 0.1661, 0.3291, 0.0001], ["Ga", 0.324, 0.6628, 0.0006], ["Ga", 0.3241, 0.1596, 0.9984], ["Ga", 0.4954, 0.4987, 0.001], ["Ga", 0.6658, 0.8286, 0.0005], ["Ga", 0.4979, 0.0013, 0.9998], ["Ga", 0.6638, 0.3288, 0.0001], ["Ga", 0.8272, 0.6583, 0.9995], ["Ga", 0.8232, 0.1551, 0.0015], ["N", 0.1603, 0.6625, 0.0153], ["N", 0.3286, 0.9976, 0.0145], ["N", 0.1637, 0.1636, 0.0148], ["N", 0.3292, 0.4987, 0.0148], ["N", 0.4967, 0.8304, 0.0121], ["N", 0.4933, 0.3282, 0.012], ["N", 0.664, 0.6617, 0.0148], ["N", 0.8304, 0.9927, 0.0159], ["N", 0.6623, 0.1644, 0.0155], ["N", 0.8279, 0.496, 0.0152], ["N", 0.9961, 0.8294, 0.0117], ["N", 0.9955, 0.3285, 0.0119], ["Ga", 0.166, 0.6664, 0.0574], ["Ga", 0.3329, 0.0002, 0.0567], ["Ga", 0.1668, 0.1663, 0.057], ["Ga", 0.3329, 0.5, 0.0571], ["Ga", 0.4998, 0.8334, 0.0561], ["Ga", 0.4989, 0.3321, 0.056], ["Ga", 0.6668, 0.6662, 0.0571], ["Ga", 0.8332, 0.999, 0.0576], ["Ga", 0.6659, 0.1666, 0.0573], ["Ga", 0.8325, 0.4996, 0.0572], ["Ga", 0.9994, 0.8327, 0.0559], ["Ga", 0.9996, 0.3328, 0.0561], ["N", 0.0, 0.5, 0.0709], ["N", 0.1667, 0.8333, 0.0709], ["N", 0.0, 0.0, 0.0709], ["N", 0.1667, 0.3333, 0.0709], ["N", 0.3333, 0.6667, 0.0709], ["N", 0.3333, 0.1667, 0.0709], ["N", 0.5, 0.5, 0.0709], ["N", 0.6667, 0.8333, 0.0709], ["N", 0.5, 0.0, 0.0709], ["N", 0.6667, 0.3333, 0.0709], ["N", 0.8333, 0.6667, 0.0709], ["N", 0.8333, 0.1667, 0.0709], ["Ga", 0.0, 0.5, 0.1138], ["Ga", 0.1667, 0.8333, 0.1138], ["Ga", 0.0, 0.0, 0.1138], ["Ga", 0.1667, 0.3333, 0.1138], ["Ga", 0.3333, 0.6667, 0.1138], ["Ga", 0.3333, 0.1667, 0.1138], ["Ga", 0.5, 0.5, 0.1138], ["Ga", 0.6667, 0.8333, 0.1138], ["Ga", 0.5, 0.0, 0.1138], ["Ga", 0.6667, 0.3333, 0.1138], ["Ga", 0.8333, 0.6667, 0.1138], ["Ga", 0.8333, 0.1667, 0.1138], ["N", 0.1667, 0.6667, 0.1278], ["N", 0.3333, 1.0, 0.1278], ["N", 0.1667, 0.1667, 0.1278], ["N", 0.3333, 0.5, 0.1278], ["N", 0.5, 0.8333, 0.1278], ["N", 0.5, 0.3333, 0.1278], ["N", 0.6667, 0.6667, 0.1278], ["N", 0.8333, 1.0, 0.1278], ["N", 0.6667, 0.1667, 0.1278], ["N", 0.8333, 0.5, 0.1278], ["N", 0.0, 0.8333, 0.1278], ["N", 1.0, 0.3333, 0.1278], ["Ga", 0.1667, 0.6667, 0.1707], ["Ga", 0.3333, 1.0, 0.1707], ["Ga", 0.1667, 0.1667, 0.1707], ["Ga", 0.3333, 0.5, 0.1707], ["Ga", 0.5, 0.8333, 0.1707], ["Ga", 0.5, 0.3333, 0.1707], ["Ga", 0.6667, 0.6667, 0.1707], ["Ga", 0.8333, 1.0, 0.1707], ["Ga", 0.6667, 0.1667, 0.1707], ["Ga", 0.8333, 0.5, 0.1707], ["Ga", 0.0, 0.8333, 0.1707], ["Ga", 1.0, 0.3333, 0.1707], ["N", 0.0, 0.5, 0.1847], ["N", 0.1667, 0.8333, 0.1847], ["N", 0.0, 0.0, 0.1847], ["N", 0.1667, 0.3333, 0.1847], ["N", 0.3333, 0.6667, 0.1847], ["N", 0.3333, 0.1667, 0.1847], ["N", 0.5, 0.5, 0.1847], ["N", 0.6667, 0.8333, 0.1847], ["N", 0.5, 0.0, 0.1847], ["N", 0.6667, 0.3333, 0.1847], ["N", 0.8333, 0.6667, 0.1847], ["N", 0.8333, 0.1667, 0.1847], ["Ga", 0.0, 0.5, 0.2275], ["Ga", 0.1667, 0.8333, 0.2275], ["Ga", 0.0, 0.0, 0.2275], ["Ga", 0.1667, 0.3333, 0.2275], ["Ga", 0.3333, 0.6667, 0.2275], ["Ga", 0.3333, 0.1667, 0.2275], ["Ga", 0.5, 0.5, 0.2275], ["Ga", 0.6667, 0.8333, 0.2275], ["Ga", 0.5, 0.0, 0.2275], ["Ga", 0.6667, 0.3333, 0.2275], ["Ga", 0.8333, 0.6667, 0.2275], ["Ga", 0.8333, 0.1667, 0.2275], ["N", 0.1667, 0.6667, 0.2416], ["N", 0.3333, 1.0, 0.2416], ["N", 0.1667, 0.1667, 0.2416], ["N", 0.3333, 0.5, 0.2416], ["N", 0.5, 0.8333, 0.2416], ["N", 0.5, 0.3333, 0.2416], ["N", 0.6667, 0.6667, 0.2416], ["N", 0.8333, 1.0, 0.2416], ["N", 0.6667, 0.1667, 0.2416], ["N", 0.8333, 0.5, 0.2416], ["N", 0.0, 0.8333, 0.2416], ["N", 1.0, 0.3333, 0.2416], ["H", 0.3333, 1.0, 0.2639], ["H", 0.1667, 0.1667, 0.2639], ["H", 0.3333, 0.5, 0.2639], ["H", 0.5, 0.8333, 0.2639], ["H", 0.6667, 0.6667, 0.2639], ["H", 0.6667, 0.1667, 0.2639], ["H", 0.8333, 0.5, 0.2639], ["H", 0.0, 0.8333, 0.2639], ["H", 1.0, 0.3333, 0.2639], ["O", 0.2696, 0.1268, 0.7526], ["Al", 0.4937, 0.531, 0.8911], ["O", 0.5501, 0.5296, 0.7471], ["O", 0.327, 0.6854, 0.8168], ["O", 0.0902, 0.7204, 0.9092], ["Al", 0.4923, 0.2677, 0.8741], ["Al", 0.6873, 0.5132, 0.7321], ["O", 0.3021, 0.5339, 0.7051], ["Al", 0.7452, 0.1454, 0.7923], ["O", 0.1142, 0.966, 0.6919], ["O", 0.6589, 0.6092, 0.907], ["Al", 0.398, 0.584, 0.8307], ["Al", 0.7141, 0.2815, 0.7325], ["Al", 0.6361, 0.3626, 0.8143], ["O", 0.8393, 0.4568, 0.7262], ["O", 0.299, 0.4017, 0.8404], ["O", 0.0622, 0.4458, 0.8037], ["Al", 0.1934, 0.3603, 0.6949], ["Al", 0.7819, 0.2881, 0.887], ["Al", 0.9946, 0.628, 0.7362], ["O", 0.4487, 0.945, 0.846], ["Al", 0.9699, 0.801, 0.6829], ["Al", 0.4265, 0.6403, 0.6778], ["O", 0.6329, 0.3963, 0.8524], ["O", 0.9829, 0.5375, 0.9613], ["O", 0.3129, 0.9345, 0.8003], ["O", 0.7562, 0.0775, 0.9657], ["O", 0.2549, 0.6852, 0.8698], ["O", 0.0211, 0.5363, 0.6554], ["O", 0.017, 0.6816, 0.6977], ["O", 0.2721, 0.2535, 0.7035], ["Al", 0.3958, 0.221, 0.7246], ["O", 0.8143, 0.0234, 0.7091], ["O", 0.1327, 0.8172, 0.7486], ["Mg", 0.2189, 0.2388, 0.8756], ["O", 0.3429, 0.1825, 0.85], ["O", 0.4016, 0.7212, 0.7594], ["Mg", 0.0205, 0.9049, 0.8381], ["Mg", 0.8034, 0.5913, 0.8761], ["Al", 0.906, 0.1849, 0.7298], ["Al", 0.8193, 0.4803, 0.9426], ["Al", 0.5519, 0.0184, 0.8776], ["Al", 0.661, 0.6495, 0.9438], ["O", 0.0119, 0.9673, 0.7449], ["O", 0.2116, 0.3306, 0.9607], ["O", 0.4846, 0.0367, 0.9612], ["O", 0.3577, 0.0567, 0.7089], ["Al", 0.1664, 0.8922, 0.8926], ["O", 0.0223, 0.2907, 0.7038], ["O", 0.1197, 0.2462, 0.9106], ["Al", 0.1752, 0.1372, 0.6719], ["Al", 0.291, 0.6629, 0.7288], ["O", 0.8214, 0.9698, 0.9098], ["O", 0.0006, 0.8658, 0.7964], ["Al", 0.1393, 0.6508, 0.9415], ["O", 0.9598, 0.5583, 0.8551], ["O", 0.728, 0.1209, 0.8632], ["O", 0.3067, 0.1223, 0.6528], ["O", 0.4934, 0.5379, 0.961], ["Al", 0.3253, 0.5024, 0.9467], ["O", 0.0004, 0.0402, 0.6543], ["O", 0.4176, 0.3503, 0.8942], ["O", 0.7193, 0.8457, 0.6531], ["Al", 0.1688, 0.683, 0.6722], ["O", 0.4912, 0.6472, 0.8636], ["O", 0.2735, 0.4513, 0.7817], ["Al", 0.9348, 0.9505, 0.8886], ["Al", 0.0798, 0.5914, 0.8835], ["O", 0.7053, 0.8119, 0.9608], ["O", 0.5739, 0.7383, 0.6999], ["O", 0.8533, 0.692, 0.6538], ["O", 0.5012, 0.0344, 0.655], ["Al", 0.3261, 0.9909, 0.9446], ["O", 0.5721, 0.3111, 0.7362], ["O", 0.4789, 0.3644, 0.7999], ["Al", 0.1446, 0.1449, 0.9386], ["O", 0.7096, 0.3323, 0.6534], ["O", 0.385, 0.5756, 0.9122], ["O", 0.1101, 0.6878, 0.8051], ["O", 0.804, 0.4644, 0.8018], ["O", 0.7869, 0.6129, 0.9591], ["O", 0.6144, 0.189, 0.806], ["O", 0.1664, 0.8679, 0.8542], ["Al", 0.5603, 0.7899, 0.7794], ["O", 0.9905, 0.0419, 0.9608], ["O", 0.9666, 0.3238, 0.8712], ["Al", 0.2675, 0.7973, 0.8373], ["Al", 0.0155, 0.3225, 0.9088], ["Al", 0.7217, 0.8473, 0.7205], ["Al", 0.2165, 0.591, 0.7854], ["Al", 0.3229, 0.2754, 0.8211], ["O", 0.694, 0.3298, 0.9606], ["O", 0.1304, 0.5838, 0.7492], ["O", 0.1601, 0.1873, 0.802], ["O", 0.518, 0.8819, 0.9005], ["O", 0.2021, 0.823, 0.9604], ["O", 0.1952, 0.3097, 0.6569], ["O", 0.5306, 0.643, 0.8018], ["Al", 0.1158, 0.1177, 0.7658], ["Al", 0.8377, 0.0086, 0.6701], ["O", 0.1013, 0.0051, 0.9067], ["O", 0.6049, 0.9612, 0.7932], ["O", 0.6856, 0.5347, 0.6942], ["O", 0.7933, 0.1245, 0.6522], ["O", 0.2019, 0.8408, 0.6532], ["Al", 0.1448, 0.8394, 0.7866], ["Al", 0.6714, 0.169, 0.6673], ["O", 0.8967, 0.1809, 0.8123], ["O", 0.517, 0.5755, 0.6549], ["O", 0.9947, 0.0755, 0.8581], ["O", 0.0267, 0.2099, 0.7594], ["Al", 0.8171, 0.9828, 0.9463], ["Al", 0.8872, 0.82, 0.7648], ["Al", 0.411, 0.7168, 0.8881], ["O", 0.2735, 0.1136, 0.9581], ["O", 0.8507, 0.6592, 0.7501], ["Al", 0.3374, 0.9943, 0.6724], ["O", 0.7257, 0.8335, 0.7596], ["O", 0.2922, 0.7674, 0.7006], ["O", 0.7875, 0.2044, 0.756], ["Al", 0.178, 0.9704, 0.7283], ["O", 0.2724, 0.619, 0.9612], ["O", 0.815, 0.457, 0.9042], ["Al", 0.4854, 0.0098, 0.8102], ["Al", 0.4554, 0.4921, 0.778], ["Al", 0.0831, 0.3032, 0.794], ["O", 0.8297, 0.8058, 0.6995], ["Mg", 0.8394, 0.4996, 0.6786], ["Al", 0.9661, 0.5258, 0.8176], ["O", 0.897, 0.7977, 0.8701], ["Al", 0.6872, 0.6769, 0.675], ["Mg", 0.6638, 0.156, 0.942], ["O", 0.8405, 0.245, 0.92], ["O", 0.3132, 0.6596, 0.6533], ["Al", 0.8966, 0.1621, 0.8512], ["O", 0.5854, 0.1901, 0.8917], ["O", 0.6974, 0.1806, 0.7035], ["O", 0.1062, 0.5053, 0.9146], ["O", 0.3324, 0.9866, 0.9072]]}, "definitions": "The barrier for holes is the channel's valence edge less the insulator's, and that for electrons is the insulator's conduction edge less the channel's. By our own rule, the glass's valence edge passes over one filled level for every 20 anions, which in oxides usually puts it 0.2 to 0.7 eV under the highest, and with nitrogen can put it further. Its conduction edge passes over up to as many empty levels that are spread over fewer than ten atoms.", "run_times": ["r²SCAN and HSE06 on the channel's crystal (4 atoms): 11 s on 16 vCPUs (Intel Xeon).", "melt, quench and vibrations of the glass with PET-MAD, 6 runs (125 atoms): 3,907 to 4,171 s each on 4 vCPUs (AMD EPYC).", "r²SCAN relaxation of the glass in the DFT code, 6 runs (125 atoms): 93 to 195 s each on 16 vCPUs (AMD EPYC).", "levels of the glass in the DFT code, once with HSE06 and twice with dielectric-dependent PBE0, 6 runs (125 atoms): 194 to 330 s each on 16 vCPUs (AMD EPYC).", "melt and quench of the insulator on the channel with PET-MAD, 10 runs (307 atoms): 733 to 1,926 s each on 16 vCPUs (AMD EPYC, Intel Xeon).", "r²SCAN relaxation of the stack in the DFT code, 10 runs (397 atoms): 263 to 582 s each on 16 vCPUs (AMD EPYC, Intel Xeon)."]}